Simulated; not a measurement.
{"material": "P6/mmm SrPd₅(0001) on Fm-3m LaTe(100)", "family": "joints between two conductors", "design": {"substrate": "LaTe", "film": "SrPd5", "fit": 1}, "method": "One abrupt interface between two stoichiometric slabs in vacuum, at 0 K, with the film strained to the substrate. Each crystal was relaxed beforehand in r²SCAN+rVV10 in VASP. The learned potential PET-MAD ranked its faces and endings, and with D3 chose the arrangement, and but for a ferromagnet set the film's thinning and inner displacements and each slab's far face, which DFT holds as they are. r²SCAN+rVV10 in our DFT code (PAW, 480 eV, dipole correction) relaxed up to 6 Å on each side of the interface, and the same atoms of each slab alone, for up to three pairs of endings. The values are those of the pair with the highest work of separation less what its two cuts cost in the potential.", "check_against_measurements": {"summary": "The works were compared with published values for 30 pairs. The 6 pairs of solid elements, whose values rest on estimated surface energies, were 0.27 J/m² off (root mean square), but the 24 of a metal on a carbide, nitride or boride, mostly measured as liquid drops and then raised by 28% (the median by which the solid metals' calculated surface energies exceed their liquids' measured surface tensions), were 1.3 J/m² too high on average, and their differences hardly beat predicting none (1.15 against 1.26 J/m²). The work functions of 41 faces, nearly all of elements, were 0.31 eV off, and 0.11 eV too low on average. Works between other compounds, and the distance, are unchecked. About a fifth of the library was added after this comparison: most of its magnets, ordered alloys and semimetals, every crystal of over 24 atoms, and those with Pr, Nd or a noble gas.", "properties": {"work of separation": {"bar": "missed, with an error in a change of 1.18 J/m², against a bar of 0.45 and 1.44 for predicting no change", "least_change_taken_as_resolved": "1.45 J/m²"}, "contact potential": {"bar": "missed, with an error in a change of 0.41 eV, against a bar of 0.30 and 0.82 for predicting no change", "least_change_taken_as_resolved": "0.45 eV"}}}, "known_limit": "Where a line on other endings gives only their values, their warnings weren't printed. Such an ending may have a field, charge in its bands, next to no gap or rearranged atoms, as about half of those in a test of junctions did.", "warnings": ["Nothing tests whether the two crystals would react, or whether this interface could be grown. Other faces, endings or oxygen contents can give very different values."], "substrate": {"formula": "LaTe", "space_group": "Fm-3m", "lattice_lengths_A": [6.466, 6.466, 6.466], "face": "(100)", "cells_in_the_ending": 1, "outer_planes_before_relaxing": "LaTe, LaTe at 3.2 Å", "bare_work_function_eV": 2.82}, "film": {"formula": "SrPd5", "space_group": "P6/mmm", "lattice_lengths_A": [5.387, 5.387, 4.39], "face": "(0001)", "cells_in_the_ending": 1, "outer_planes_before_relaxing": "Pd₃, SrPd₂ at 2.2 Å", "bare_work_function_eV": 5.09}, "fit": "5 cells of SrPd₅(0001) on 6 of LaTe(100), with [1-100] along [011], in 125.4 Å² and 138 atoms; the film is strained by +1.8% and −2.0% in the plane and +0.3% along its normal", "values": {"work_of_separation_J_per_m2": 2.81, "shortest_distance_across_A": 2.55, "contact_potential_eV": 2.27}, "standard_errors": {}, "definitions": {"work_of_separation_J_per_m2": "The energy to part the interface into two relaxed slabs, with the film still strained.", "shortest_distance_across_A": "The shortest distance between an atom of the substrate and one of the film.", "contact_potential_eV": "The film's work function less the substrate's, on the bare faces that join."}, "search": ["the learned potential PET-MAD, with D3's dispersion, relaxed 32 placings of 2 pairs of endings, and has a work of separation of 2.91 J/m² for this one", "LaTe ends, before relaxing and in one cell of its face, in LaTe, LaTe at 3.2 Å", "SrPd₅ ends, before relaxing and in one cell of its face, in Pd₃, SrPd₂ at 2.2 Å"], "other_endings": ["in the same DFT with SrPd₅ ending in SrPd₂, Pd₃ at 2.2 Å, which ranks 0.71 J/m² behind: contact potential +1.09 eV and work of separation 2.12 J/m²"], "bonding": "shortest distance across 2.55 Å (Pd–La, the film's atom first); contacts within 1.17 times their covalent radii and 0.7 Å of both atoms' shortest: Pd–La 15.9 per nm² at 2.55–3.32 Å, Pd–Te 6.4 per nm² at 2.68–2.82 Å", "structure": {"cell_A": [[-9.145, 0.0, 0.0], [-4.572, -13.717, 0.0], [0.0, 0.0, 38.4]], "symbols": "La Te La Te La Te La Te La Te La Te La Te La Te La Te La Te La Te La Te La Te La Te La Te La Te La Te La Te La Te La Te La Te La Te La Te La Te Sr Pd Pd Pd Pd Pd Sr Pd Pd Pd Pd Pd Sr Pd Pd Pd Pd Pd Sr Pd Pd Pd Pd Pd Sr Pd Pd Pd Pd Pd Sr Pd Pd Pd Pd Pd Sr Pd Pd Pd Pd Pd Sr Pd Pd Pd Pd Pd Sr Pd Pd Pd Pd Pd Sr Pd Pd Pd Pd Pd Sr Pd Pd Pd Pd Pd Sr Pd Pd Pd Pd Pd Sr Pd Pd Pd Pd Pd Sr Pd Pd Pd Pd Pd Sr Pd Pd Pd Pd Pd", "substrate_atoms": 48, "positions_from_the_learned_potential_A": [[-6.84, -6.86, 7.89], [-9.13, -9.15, 7.48], [-9.14, -9.15, 10.81], [-6.85, -6.86, 10.96], [-6.87, -6.85, 14.06], [-9.14, -9.16, 14.19], [-9.15, -9.27, 17.88], [-6.91, -6.88, 17.17], [-6.84, -2.29, 7.89], [-9.13, -4.58, 7.48], [-9.14, -4.58, 10.81], [-6.85, -2.29, 10.96], [-6.88, -2.29, 14.13], [-9.14, -4.57, 14.18], [-9.15, -4.77, 18.36], [-6.94, -2.29, 17.36], [-11.42, -6.86, 7.89], [-4.56, -9.15, 7.48], [-4.56, -9.15, 10.81], [-11.42, -6.86, 10.96], [-11.42, -6.86, 14.06], [-4.57, -9.14, 14.19], [-4.58, -9.02, 17.88], [-11.39, -6.89, 17.17], [-2.27, -2.29, 7.89], [-4.56, -4.58, 7.48], [-4.56, -4.58, 10.81], [-2.28, -2.29, 10.96], [-2.26, -2.29, 14.13], [-4.57, -4.56, 14.17], [-4.58, -4.56, 17.63], [-2.21, -2.29, 17.36], [-6.84, -11.44, 7.89], [-4.56, -0.01, 7.48], [-4.56, -0.01, 10.81], [-6.85, -11.44, 10.96], [-6.85, -11.44, 14.06], [-4.57, -0.02, 14.17], [-4.58, -0.02, 17.63], [-6.81, -11.41, 17.17], [-11.42, -11.44, 7.89], [-9.13, -0.01, 7.48], [-9.14, -0.01, 10.81], [-11.42, -11.44, 10.96], [-11.44, -11.44, 14.06], [-9.14, -0.01, 14.18], [-4.58, -13.54, 18.36], [-11.48, -11.41, 17.18], [-4.57, -13.27, 30.62], [-7.65, -13.27, 30.92], [-1.49, -2.3, 30.92], [-2.28, -3.67, 28.71], [-9.14, -13.28, 28.71], [-2.28, -0.93, 28.71], [-4.57, -13.27, 26.46], [-7.62, -13.27, 26.53], [-1.52, -2.3, 26.53], [-2.29, -3.66, 24.36], [-9.14, -13.27, 24.28], [-2.3, -0.93, 24.35], [-4.57, -13.28, 22.38], [-7.45, -13.26, 22.14], [-1.56, -2.3, 22.14], [-2.3, -3.67, 19.85], [-9.14, -13.27, 20.15], [-2.31, -0.92, 19.85], [-4.57, -2.3, 30.62], [-7.65, -2.3, 30.92], [-6.07, -5.04, 30.92], [-6.86, -6.41, 28.71], [-9.14, -2.3, 28.71], [-6.86, -3.67, 28.71], [-4.57, -2.3, 26.46], [-7.62, -2.3, 26.53], [-6.1, -5.04, 26.53], [-6.84, -6.42, 24.36], [-9.14, -2.3, 24.34], [-6.84, -3.66, 24.36], [-4.57, -2.3, 22.24], [-7.57, -2.3, 22.14], [-6.27, -5.05, 22.14], [-6.8, -6.42, 19.81], [-9.14, -2.29, 20.0], [-6.83, -3.67, 19.84], [-4.57, -7.78, 30.62], [-7.65, -7.78, 30.92], [-6.07, -10.53, 30.92], [-6.86, -11.9, 28.71], [-9.14, -7.79, 28.71], [-6.86, -9.16, 28.71], [-4.57, -7.79, 26.46], [-7.62, -7.79, 26.53], [-6.1, -10.53, 26.53], [-6.86, -11.89, 24.36], [-9.14, -7.79, 24.33], [-6.86, -9.16, 24.34], [-4.57, -7.79, 22.24], [-7.56, -7.75, 22.14], [-6.15, -10.57, 22.14], [-6.9, -11.89, 19.81], [-9.14, -7.67, 20.0], [-6.85, -9.16, 19.91], [-9.14, -5.04, 30.62], [-3.08, -5.04, 30.92], [-10.64, -7.78, 30.92], [-11.43, -9.16, 28.71], [-4.57, -5.04, 28.71], [-2.28, -6.41, 28.71], [-9.14, -5.04, 26.46], [-3.04, -5.04, 26.53], [-10.67, -7.79, 26.53], [-11.43, -9.16, 24.34], [-4.57, -5.05, 24.28], [-2.29, -6.42, 24.36], [-9.14, -5.04, 22.38], [-2.87, -5.05, 22.14], [-10.73, -7.75, 22.14], [-11.43, -9.16, 19.91], [-4.57, -5.04, 20.15], [-2.33, -6.42, 19.81], [-9.14, -10.53, 30.62], [-12.22, -10.53, 30.92], [-10.64, -13.27, 30.92], [-6.86, -0.93, 28.71], [-4.57, -10.53, 28.71], [-11.43, -11.9, 28.71], [-9.14, -10.53, 26.46], [-12.19, -10.53, 26.53], [-10.67, -13.27, 26.53], [-6.84, -0.94, 24.35], [-4.57, -10.53, 24.33], [-11.42, -11.89, 24.36], [-9.14, -10.52, 22.24], [-12.14, -10.57, 22.14], [-10.84, -13.26, 22.14], [-6.83, -0.92, 19.85], [-4.57, -10.64, 20.0], [-11.38, -11.89, 19.81]], "relaxed_positions_A": [[-6.84, -6.86, 7.89], [-9.13, -9.15, 7.48], [-9.14, -9.15, 10.81], [-6.85, -6.86, 10.96], [-6.86, -6.86, 14.08], [-9.14, -9.16, 14.19], [-9.15, -9.26, 17.89], [-6.9, -6.9, 17.19], [-6.84, -2.29, 7.89], [-9.13, -4.58, 7.48], [-9.14, -4.58, 10.81], [-6.85, -2.29, 10.96], [-6.88, -2.29, 14.17], [-9.14, -4.58, 14.18], [-9.15, -4.77, 18.4], [-6.95, -2.29, 17.39], [-11.42, -6.86, 7.89], [-4.56, -9.15, 7.48], [-4.56, -9.15, 10.81], [-11.42, -6.86, 10.96], [-11.42, -6.86, 14.08], [-4.57, -9.14, 14.2], [-4.57, -9.03, 17.9], [-11.38, -6.89, 17.19], [-2.27, -2.29, 7.89], [-4.56, -4.58, 7.48], [-4.56, -4.58, 10.81], [-2.28, -2.29, 10.96], [-2.26, -2.29, 14.17], [-4.57, -4.57, 14.18], [-4.57, -4.56, 17.67], [-2.19, -2.29, 17.39], [-6.84, -11.44, 7.89], [-4.56, -0.01, 7.48], [-4.56, -0.01, 10.81], [-6.85, -11.44, 10.96], [-6.84, -11.44, 14.08], [-4.57, -0.02, 14.18], [-4.57, -0.02, 17.67], [-6.81, -11.4, 17.2], [-11.42, -11.44, 7.89], [-9.13, -0.01, 7.48], [-9.14, -0.01, 10.81], [-11.42, -11.44, 10.96], [-11.44, -11.44, 14.08], [-9.14, -0.0, 14.18], [-4.57, -13.54, 18.4], [-11.48, -11.4, 17.19], [-4.57, -13.27, 30.63], [-7.64, -13.27, 30.93], [-1.49, -2.29, 30.93], [-2.28, -3.67, 28.72], [-9.14, -13.27, 28.72], [-2.28, -0.93, 28.72], [-4.57, -13.27, 26.47], [-7.61, -13.27, 26.54], [-1.52, -2.3, 26.54], [-2.3, -3.66, 24.37], [-9.14, -13.27, 24.29], [-2.3, -0.93, 24.37], [-4.57, -13.29, 22.4], [-7.42, -13.26, 22.14], [-1.54, -2.3, 22.16], [-2.3, -3.68, 19.84], [-9.14, -13.25, 20.18], [-2.31, -0.92, 19.84], [-4.57, -2.29, 30.63], [-7.64, -2.29, 30.93], [-6.06, -5.04, 30.93], [-6.85, -6.41, 28.72], [-9.14, -2.3, 28.72], [-6.85, -3.67, 28.72], [-4.57, -2.3, 26.47], [-7.61, -2.3, 26.54], [-6.09, -5.04, 26.54], [-6.84, -6.41, 24.37], [-9.14, -2.3, 24.36], [-6.84, -3.67, 24.37], [-4.57, -2.3, 22.2], [-7.6, -2.3, 22.16], [-6.29, -5.05, 22.14], [-6.83, -6.41, 19.82], [-9.14, -2.29, 19.97], [-6.83, -3.68, 19.84], [-4.57, -7.78, 30.63], [-7.64, -7.78, 30.93], [-6.06, -10.52, 30.93], [-6.85, -11.9, 28.72], [-9.14, -7.79, 28.72], [-6.85, -9.16, 28.72], [-4.57, -7.79, 26.47], [-7.61, -7.79, 26.54], [-6.09, -10.53, 26.54], [-6.87, -11.9, 24.38], [-9.14, -7.78, 24.35], [-6.85, -9.16, 24.35], [-4.56, -7.8, 22.23], [-7.57, -7.74, 22.16], [-6.14, -10.58, 22.16], [-6.88, -11.9, 19.82], [-9.14, -7.69, 19.99], [-6.85, -9.16, 19.93], [-9.14, -5.04, 30.63], [-3.07, -5.04, 30.93], [-10.64, -7.78, 30.93], [-11.43, -9.16, 28.72], [-4.57, -5.04, 28.72], [-2.28, -6.41, 28.72], [-9.14, -5.04, 26.47], [-3.04, -5.04, 26.54], [-10.67, -7.79, 26.54], [-11.43, -9.16, 24.35], [-4.57, -5.05, 24.29], [-2.29, -6.42, 24.38], [-9.14, -5.02, 22.4], [-2.85, -5.05, 22.14], [-10.71, -7.73, 22.16], [-11.42, -9.16, 19.93], [-4.57, -5.06, 20.18], [-2.31, -6.41, 19.82], [-9.14, -10.52, 30.63], [-12.22, -10.52, 30.93], [-10.64, -13.27, 30.93], [-6.85, -0.93, 28.72], [-4.57, -10.53, 28.72], [-11.42, -11.9, 28.72], [-9.14, -10.53, 26.47], [-12.19, -10.53, 26.54], [-10.67, -13.27, 26.54], [-6.84, -0.93, 24.37], [-4.57, -10.54, 24.35], [-11.41, -11.9, 24.38], [-9.14, -10.51, 22.23], [-12.15, -10.59, 22.16], [-10.86, -13.26, 22.14], [-6.83, -0.92, 19.84], [-4.57, -10.62, 19.99], [-11.4, -11.9, 19.82]], "largest_force_eV_per_A": 0.041}, "run_times": ["structure search with the learned potential PET-MAD and D3 (138 atoms): 163 s on 16 vCPUs (AMD EPYC).", "r²SCAN+rVV10 relaxation of a slab in our DFT code, 5 runs (48 to 138 atoms): 31 to 893 s each on 16 vCPUs (AMD EPYC).", "r²SCAN+rVV10 single point of a slab in our DFT code, 5 runs (48 to 138 atoms): 20 to 393 s each on 16 vCPUs (AMD EPYC, Intel Xeon)."]}